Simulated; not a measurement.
{"formula": "PrCoAl4", "space_group": "Pmma", "property": "Seebeck coefficient against doping and temperature", "of": {"carriers": "electrons"}, "method": {"name": "Boltzmann equation at a constant relaxation time, on r²SCAN's bands with spin–orbit coupling", "program": "VASP 6.6.1 and BoltzTraP2 26.3.1", "known_error": "In our tests on six undoped semimetals at 300 K, it had the wrong sign in four, and missed the measured coefficients by 9 to 177 μV/K. In later tests with our DFT code on ScAs and WSi₂, whose bands overlap by over 1 eV, it had the right signs, and missed their small coefficients by up to 7 μV/K. Our only test on a doped crystal whose bands overlap by over 0.1 eV in r²SCAN was Cu₃SbSe₄, which is really a semiconductor, and there it missed measured coefficients by up to 340 μV/K."}, "notes": ["The bands are VASP's, with its own PAW files, since our DFT code can't give spin–orbit coupling with the PAW files that we made to hold 4f in the core. So their gap without the coupling can differ from the ground state's.", "Each mass is that of one parabolic band with as many electrons and the same conductivity or Seebeck coefficient. Those are of the electrons alone, and count the undoped crystal's own among them.", "The values without an axis are for grains of all orientations side by side.", "While one sign of carrier conducts, the coefficient depends on how the relaxation time changes with energy, and not on its length. The second set of values has scattering in proportion to the density of states, which in doped crystals missed measurements by more, nearly always falling short, and sometimes had the wrong sign. Among undoped semimetals it had the measured sign in CoSi, NbP, NbAs, TaAs and ScAs, but on r²SCAN's bands not in Fe₂VAl.", "Doping only moves the Fermi level in the static crystal's bands, which is crude at 10²¹ per cm³. Phonon drag and polarons are left out, and whether the crystal can be so doped or so heated isn't calculated.", "The remaining notes are on the crystal's structure and ground state.", "Pr is calculated as trivalent, with its 4f electrons held in the core, so their moment and levels are left out. Its PAW file is pslibrary's, regenerated with an added f projector that was set by agreement with VASP.", "r²SCAN puts the magnetic metals Cr, Fe and Co too low in energy beside many of their compounds, so one that has been made can seem unstable, most of all where that element is among its competing phases."], "caution": "Some of these results are doubtful; see the notes after them.", "structure": {"cell": {"a": 7.661, "b": 4.02, "c": 6.911}, "sites": [["Pr", "2e", 0.25, 0, 0.3855], ["Co", "2e", 0.25, 0, 0.8194], ["Al", "2a", 0, 0, 0], ["Al", "2f", 0.25, 0.5, 0.0414], ["Al", "4j", 0.0718, 0.5, 0.7053]], "relaxed_in": "r²SCAN", "starting_structure": "a calculated one from the Materials Project"}, "values": {"net_doping_per_cm3": [1e+18, 1e+19, 1e+20, 1e+21], "seebeck_coefficient_microvolt_per_K": {"300 K": [-8, -8, -10, -19], "600 K": [-10, -10, -12, -25], "900 K": [-6, -7, -8, -23]}, "seebeck_coefficient_with_scattering_by_density_of_states_microvolt_per_K": {"300 K": [32, 32, 33, 24], "600 K": [53, 53, 53, 46], "900 K": [64, 64, 64, 61]}, "seebeck_coefficient_by_axis_microvolt_per_K": {"a": {"300 K": [-12, -12, -14, -30], "600 K": [-22, -22, -24, -40], "900 K": [-24, -24, -26, -42]}, "b": {"300 K": [-2, -2, -5, -21], "600 K": [1, 0, -2, -23], "900 K": [7, 7, 4, -18]}, "c": {"300 K": [-9, -9, -9, -5], "600 K": [-7, -7, -7, -9], "900 K": [1, 1, 0, -7]}}, "conductivity_over_relaxation_time_1e18_per_ohm_m_s": {"300 K": [75, 75, 76, 85], "600 K": [80, 80, 80, 87], "900 K": [86, 86, 86, 90]}, "conductivity_over_relaxation_time_by_axis_1e18_per_ohm_m_s": {"a": {"300 K": [79, 79, 80, 96], "600 K": [87, 87, 88, 100], "900 K": [94, 94, 95, 100]}, "b": {"300 K": [62, 62, 62, 69], "600 K": [69, 69, 69, 73], "900 K": [78, 78, 78, 80]}, "c": {"300 K": [84, 84, 85, 90], "600 K": [84, 84, 84, 88], "900 K": [86, 86, 86, 88]}}, "undoped_seebeck_coefficient_microvolt_per_K": {"300 K": -8, "600 K": -10, "900 K": -6}, "undoped_seebeck_coefficient_with_scattering_by_density_of_states_microvolt_per_K": {"300 K": 32, "600 K": 53, "900 K": 64}, "undoped_seebeck_coefficient_by_axis_microvolt_per_K": {"a": {"300 K": -12, "600 K": -22, "900 K": -24}, "b": {"300 K": -2, "600 K": 1, "900 K": 7}, "c": {"300 K": -9, "600 K": -7, "900 K": 1}}, "undoped_conductivity_over_relaxation_time_1e18_per_ohm_m_s": {"300 K": 75, "600 K": 80, "900 K": 86}, "undoped_conductivity_over_relaxation_time_by_axis_1e18_per_ohm_m_s": {"a": {"300 K": 79, "600 K": 87, "900 K": 94}, "b": {"300 K": 62, "600 K": 69, "900 K": 78}, "c": {"300 K": 84, "600 K": 84, "900 K": 86}}, "undoped_carriers_of_each_sign_per_cm3": {"300 K": 7.5e+20, "600 K": 8.7e+20, "900 K": 1e+21}, "fermi_level_above_the_conduction_band_bottom_eV": {"300 K": [0.19, 0.19, 0.2, 0.25], "600 K": [0.18, 0.18, 0.18, 0.24], "900 K": [0.16, 0.16, 0.16, 0.22]}, "conductivity_mass_in_electron_masses": {"300 K": [0.95, 0.95, 0.95, 0.99], "600 K": [1.0, 1.0, 1.0, 1.1], "900 K": [1.2, 1.2, 1.2, 1.2]}, "seebeck_mass_in_electron_masses": {"300 K": [2.7, 2.7, 2.7, 2.9], "600 K": [2.6, 2.6, 2.7, 2.8], "900 K": [2.6, 2.6, 2.6, 2.7]}, "highest_power_factor_over_relaxation_time_1e10_W_per_m_K2_s": {"300 K": 2.9, "600 K": 5.3, "900 K": 4.9}, "doping_at_that_power_factor_per_cm3": {"300 K": 1e+21, "600 K": 1e+21, "900 K": 1e+21}, "seebeck_coefficient_at_that_power_factor_microvolt_per_K": {"300 K": -19, "600 K": -25, "900 K": -23}, "overlap_of_these_bands_eV": 0.75}, "ground_state": {"method": "r²SCAN", "program": "our DFT code", "energy_above_hull_meV_per_atom": 3, "magnetic_order_without_4f_moments": "none"}, "notes_on_the_results": {"notes": ["The undoped crystal's own electrons and holes change the coefficient by 10 μV/K or more up to 10²¹ per cm³ at 300 K, up to 10²¹ at 600 K and up to 10²¹ at 900 K, and the second set's often at heavier doping and lower temperature too. Those values hang on the overlap, and on giving electrons and holes the same relaxation time. In our DFT code and without spin–orbit coupling, HSE06 gives these bands no gap.", "The bands have an overlap of 0.75 eV, against an overlap of 0.80 eV without spin–orbit coupling. A narrow gap or an overlap can change much with the method, and these results with it. The 4f electrons of Pr are held in the core. That leaves out their moments, which would scatter the carriers, and their levels, which may lie in the gap and trap them.", "Within 0.3 eV of their bottom, the conduction bands have minima at a point near k = (0, 0.45, 0.5) (2 valleys), at a point near k = (0, 0.5, 0.42) (2 valleys, 0.10 eV higher), at a point near k = (0, 0.3, 0) (2 valleys, 0.14 eV higher), at a point near k = (0, 0.12, 0.18) (4 valleys, 0.18 eV higher) and further off at other points. Here k is in the reciprocal axes of the conventional cell. Valleys with a barrier of under 15 meV between them count as one.", "BoltzTraP2 interpolated the bands from 776 k-points that symmetry leaves distinct, and misses further points in and around the overlap by about 6 meV.", "If the real crystal has a gap, even HSE06 may leave it too narrow or closed, since the structure was relaxed without one, which can move the bonds that set it.", "The undoped values hang on the overlap, and the coefficient above all on the assumption that electrons and holes have the same relaxation time. At 300, 600 and 900 K the two sets disagree even in its sign, so the bands alone don't settle it.", "The highest power factor is sought among the dopings of 10¹⁷ to 10²¹ per cm³ that give the coefficient the carriers' own sign, and leave the Fermi level within 0.5 eV of the overlap. At 300, 600 and 900 K it is still rising at one of those limits. At 300, 600 and 900 K its coefficient is under 100 μV/K in size, so the carriers' own conduction of heat would leave a poor thermoelectric.", "The remaining notes are on the crystal's structure and ground state.", "Learned potentials relaxed some other structures of this formula and put them higher, and DFT didn't calculate them, so one may still be lower."]}, "run_times": {"this_property": ["VASP, r²SCAN single point, 2 runs (12 atoms): 60 s (24 k-points, light settings) and 10 min (224 k-points) on 4 vCPUs.", "VASP, r²SCAN single point with band energies (12 atoms, 224 k-points, bands at 502 k-points): 15 min on 16 vCPUs (AMD EPYC).", "VASP, r²SCAN+SOC single point with band energies, 4 runs (12 atoms, 240 k-points): from 66 min (bands at 272 k-points) to 2.0 h (bands at 248 k-points) on 16 vCPUs, summing to 5.7 h.", "BoltzTraP2, band interpolation and Boltzmann transport (12 atoms, 28 bands, 776 irreducible k-points): 35 s on 4 vCPUs (Intel Xeon).", "BoltzTraP2, band interpolation and search for valleys (12 atoms, 28 bands, 776 irreducible k-points): 24 s on 4 vCPUs (Intel Xeon).", "Together these used 96 vCPU-hours."]}}